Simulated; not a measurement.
{"formula": "La2Ce2H9", "space_group": "I4/mmm", "property": "magnetic ground state among collinear orders", "method": {"name": "r²SCAN", "program": "dft", "known_error": "On compounds of Ce, Yb and the actinides in our tests, it told rightly whether a magnet has a net moment or is an antiferromagnet in 29 of 41, and gave moments to 30 of 43 that have no magnetic order. Its competing phases and elements may have used any of our builds. Put on one zero, their energies agreed within 0.13 meV per atom in nine of ten, but about one magnetic run in fifty ended in another state."}, "notes": ["The moments are spins alone, and a site's is that within a sphere whose radius is about 0.4 of its atom's shortest bond.", "r²SCAN leaves the 4f electron of trivalent Ce at the Fermi level, which can make an insulator a metal. A partly filled 4f shell has several states in r²SCAN, and a calculation can end in one that is up to 0.1 eV per atom above the lowest.", "r²SCAN can give a metal moments that are too large, or that the real one lacks, and can choose the wrong order.", "The moment on Ce is the spin alone, without the orbital moment, which opposes the spin and is usually larger."], "caution": "Some of these results are doubtful; see the notes after them.", "structure": {"cell": {"a": 5.577, "c": 11.243}, "sites": [["La", "4c", 0, 0.5, 0], ["Ce", "4e", 0, 0, 0.2451], ["H", "2a", 0, 0, 0], ["H", "16m", 0.2412, 0.2412, 0.3708]], "relaxed_in": "r²SCAN", "starting_structure": "a calculated one from the Open Quantum Materials Database"}, "values": {"magnetic_order": "ferromagnetic", "kind_of_order_is_decided_in_this_method": false, "net_moment_μB_per_formula_unit": 2.42, "magnetisation_T": 0.16, "site_moments_μB": {"Ce": 0.96}, "spin_polarisation_at_fermi_level_percent": -3, "list_of_orders_from_another_structure_or_filling": [{"order": "spins opposed in half of the Ce–Ce pairs at 3.94 Å, all at 5.47 Å and half at 5.57 Å", "energy_meV_per_magnetic_atom": -208}, {"order": "spins opposed in half of the Ce–Ce pairs at 3.94 Å, none at 5.47 Å and half at 5.57 Å", "energy_meV_per_magnetic_atom": -205}, {"order": "spins opposed in half of the Ce–Ce pairs at 3.94 Å, none at 5.47 Å and all at 5.57 Å", "energy_meV_per_magnetic_atom": -203}, {"order": "spins opposed in half of the Ce–Ce pairs at 3.94 Å, all at 5.47 Å and all at 5.57 Å", "energy_meV_per_magnetic_atom": -201}, {"order": "parallel spins", "energy_meV_per_magnetic_atom": 0}, {"order": "spins opposed in all of the Ce–Ce pairs at 3.94 Å, none at 5.47 Å and none at 5.57 Å", "energy_meV_per_magnetic_atom": 3.1}]}, "ground_state": {"method": "r²SCAN", "program": "dft", "energy_above_hull_meV_per_atom": 0}, "notes_on_the_results": {"notes": ["By their coarse meshes of k-points, the list's energies can be several meV off.", "The polarisation is averaged over about 0.1 eV, and is negative since it favours the minority spin.", "The magnetic order is undecided, since the lowest states are too close to rank with confidence. One of them has opposed spins and no net moment, and the values are for another.", "This is the lowest state found from nine collinear starts. The list's distances and energies, per Ce, are from rougher runs with fewer k-points, on the structure to which parallel spins first relaxed. With the two compared states relaxed and with the full k-points, the best other state lies 1.7 meV per Ce higher. The list leaves out further states, from +35 up.", "Parallel spins gain 212 meV per Ce by a distortion that changes the crystal's symmetry, to which an opposed order led, and the comparison allows for that. Much of that gain may come from another filling of the f orbitals, and not from the atoms' moves.", "The list is from before parallel spins gained 212 meV per Ce, so its differences hold much of that gain, and aren't couplings of the spins."]}}